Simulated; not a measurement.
{"material": "amorphous ZnSnO₃", "defect": "B in place of Zn", "method": "These results are calculated by density functional theory, in the hybrid HSE06 unless a key names another functional. The film is modelled by 6 periodic cells, with no surface, which were chosen from 8 for a low energy and a wide gap. First the learned potential PET-MAD-S 1.6 quenched them from the melt at about 60 K/ps, with springs to keep hot anions from pairing. r²SCAN then aged each by keeping whichever of over 100 local disturbances lowered it, and r²SCAN+rVV10 relaxed it to zero stress. Plain r²SCAN then relaxed its atoms once more. Each site is a random Zn atom of a cell. The film only relaxes about the defect, and isn't melted or annealed with it, so an impurity that was there during growth may be bonded otherwise. Our plane-wave PAW DFT code relaxed each charge at fixed volume and spin, first in r²SCAN (500 eV) from distorted starts and from the neighbouring charges' structures, and then in HSE06 (450 eV) from the best of those, at the k-point (¼, ¼, ¼), with Γ too for the band edges. Spin–orbit coupling and zero-point motion are left out. Charged cells have Kumagai and Oba's correction, and vertical levels that of Gake et al., both in our own code, with the film's dielectric constants from perturbation theory in r²SCAN, at Γ in one to three of its cells.", "known_error": "In our tests, mostly on vacancies, H and main-group guests in oxides and nitrides, a site's thermodynamic level in HSE06 moved by 0.05 eV in VASP at the same structures (root mean square), by 0.2 in a cell four times as large, and by 0.2 with 60% more starts, which moved a mean of six sites by 0.1. Most hardly moved, and a few by 1 eV or more. Those starts moved HSE06's vertical levels by 0.4 eV, and formation energies in both HSE06 and r²SCAN by 0.2, apart from two sites in Si₃N₄. Where we compared them, HSE06's gaps of such cells lay from about 1.5 eV under measured ones (SiO₂ and AlN) to about 1 over (Nb₂O₅), so whether a level near an edge is in a real film's gap isn't settled.", "check_against_measurements": "In HSE06, eleven vertical levels in amorphous oxides were 0.9 eV from measured absorption, photoemission and detrapping energies (root mean square), which misses our bar of 0.6, though an absorption also has the attraction that these leave out. The error in a change was 1.2 eV, against 2.1 for predicting none. HSE06's thermodynamic levels in two silicate glasses failed against redox potentials in melts: under 80% of pairs were in order, and changes were worse than predicting none. A melt compensates each charge and these cells don't, and the errors follow the defect's charge, by about 1 eV for each unit.", "definitions": "A level is the Fermi level at which two relaxed charges are equal in energy, whatever barrier lies between them. A vertical level keeps the atoms of its first charge, and has no attraction between electron and hole. Each method's edges are its own highest filled and lowest empty levels of the same cell with nothing added. They can be tail states, and they and the film's own traps can lie on the miscoordinated atoms that a fast quench leaves. U is the level at which a charge gains an electron less that at which it loses one. It is given only at sites where every carrier is on or beside the defect, and the spin on the B changes in both steps with no bond between anions made or broken, so its mean needn't be the difference of the mean levels. A carrier counts as spread if under about half of it lies in a sphere of 15 atoms' volume. So small a cell can't hold a shallow, hydrogen-like state. A state with no unpaired electron is spin-restricted. Each method has its own state of each charge, which is the lowest that it found, except that one with a spread carrier has to be 0.7 eV lower to count, and one with a carrier trapped elsewhere 0.5 eV. Charges that weren't tried can be lower, as the film itself can trap further carriers. A bond is any contact within 0.45 Å of the covalent radii's sum that no third atom bridges at over 80°. Formation energies have the Fermi level at the method's own valence edge, and exchange atoms with α-rhombohedral B and hcp Zn. They leave out what the glass itself gained, where undoing the defect shows a gain. If the B held all the change, its formal valence would be the charge plus 2. An atom's spin or share is that in its Voronoi cell.", "charges_tried": ["+1", "0"], "site": "5 of 6", "place_angstrom": [3.4, 3.05, 8.45], "bonds_of_the_Zn_that_was_there_in_r2scan": "O at 1.89, O at 1.91, O at 2.01, O at 2.11 Å", "the_host_cells_atoms_by_number_of_bonds_in_r2scan": {"O": {"3": 44, "4": 19}, "Sn": {"5": 6, "6": 15}, "Zn": {"3": 1, "4": 15, "5": 5}}, "structure_before_relaxing_made_from_the_r2scan_host": {"lattice_angstrom": [[10.829, -0.054, -0.116], [-0.051, 10.991, 0.168], [-0.115, 0.17, 10.831]], "positions_angstrom": {"O1": [5.59, 1.34, 6.99], "O2": [10.02, 7.13, 3.83], "O3": [5.53, 1.42, 10.45], "O4": [0.97, 8.15, 5.74], "O5": [3.1, 6.61, 8.19], "O6": [7.96, 2.64, 5.92], "O7": [8.58, 5.85, 9.74], "O8": [3.0, 1.12, 8.79], "O9": [9.78, 3.94, 2.46], "O10": [4.75, 8.95, 3.37], "O11": [2.29, 5.01, 5.63], "O12": [2.45, 0.02, 1.31], "O13": [3.14, 5.42, 10.56], "O14": [0.18, 4.65, 10.52], "O15": [4.3, 9.68, 7.27], "O16": [6.32, 9.38, 0.71], "O17": [3.99, 10.98, 5.03], "O18": [1.65, 11.0, 6.86], "O19": [8.86, 8.48, 10.56], "O20": [10.04, 9.82, 4.89], "O21": [0.06, 1.63, 1.02], "O22": [8.53, 11.06, 10.57], "O23": [6.7, 10.26, 5.08], "O24": [7.37, 0.75, 2.51], "O25": [5.36, 3.75, 1.13], "O26": [0.18, 2.15, 6.53], "O27": [10.34, 6.23, 1.42], "O28": [4.1, 4.98, 3.24], "O29": [10.47, 1.85, 9.08], "O30": [9.43, 8.11, 7.89], "O31": [7.02, 9.9, 8.58], "O32": [8.67, 6.55, 5.96], "O33": [-0.08, 9.27, 1.86], "O34": [9.08, 0.14, 7.23], "O35": [9.76, 4.13, 7.56], "O36": [1.73, 3.93, 8.41], "O37": [1.72, 7.09, 3.13], "O38": [7.68, 6.02, 1.39], "O39": [1.74, 1.89, 4.02], "O40": [0.34, 10.25, 9.75], "O41": [8.08, 3.14, 0.38], "O42": [8.03, 9.15, 2.89], "O43": [6.97, 3.7, 3.3], "O44": [9.81, 1.39, 3.95], "O45": [5.64, 7.29, 9.68], "O46": [4.26, 2.4, 3.42], "O47": [1.15, 7.55, 10.08], "O48": [1.65, 4.16, 2.46], "O49": [5.39, 4.43, 5.74], "O50": [2.81, 2.67, 11.07], "O51": [6.69, 6.54, 3.9], "O52": [7.55, 2.42, 8.59], "O53": [7.12, 5.17, 7.52], "O54": [5.1, 3.88, 8.73], "O55": [4.78, 6.73, 1.62], "O56": [3.26, 2.58, 6.41], "O57": [4.83, 0.5, 1.97], "O58": [1.57, 10.34, 3.98], "O59": [0.53, 6.11, 7.54], "O60": [10.59, 4.4, 4.78], "O61": [3.67, 9.74, 10.33], "O62": [3.77, 7.46, 5.21], "O63": [6.07, 7.85, 6.53], "Sn64": [9.12, 9.78, 8.98], "Sn65": [6.37, 3.23, 7.13], "Sn66": [3.69, 0.75, 10.75], "Sn67": [3.3, 4.15, 1.37], "Sn68": [0.3, 5.53, 3.24], "Sn69": [3.69, 3.75, 4.83], "Sn70": [9.11, 6.01, 7.84], "Sn71": [0.68, 4.13, 6.64], "Sn72": [3.1, 0.59, 3.19], "Sn73": [9.31, 4.73, 0.6], "Sn74": [6.05, 5.35, 2.4], "Sn75": [2.3, 6.93, 6.41], "Sn76": [0.51, 0.6, 5.14], "Sn77": [6.04, 2.21, 2.37], "Sn78": [6.69, 6.14, 5.83], "Sn79": [0.55, 8.67, 3.74], "Sn80": [3.68, 0.59, 6.79], "Sn81": [4.95, 9.14, 5.39], "Sn82": [1.51, 5.75, 9.39], "Sn83": [6.21, 10.0, 2.59], "Sn84": [9.23, 2.17, 7.5], "Zn85": [6.58, 10.94, 10.15], "Zn86": [8.8, 9.61, 1.2], "Zn87": [7.02, 11.01, 6.89], "Zn88": [4.63, 5.74, 9.18], "Zn89": [8.48, 10.83, 4.2], "Zn90": [3.67, 7.14, 3.21], "Zn91": [6.38, 3.17, 10.1], "Zn92": [0.3, 2.49, 2.72], "Zn93": [9.81, 8.19, 5.99], "Zn94": [5.59, 8.6, 8.3], "Zn95": [10.76, 7.73, 0.39], "Zn96": [8.34, 7.21, 2.96], "Zn97": [9.13, 1.87, 10.69], "Zn98": [0.98, 0.76, 8.34], "Zn99": [8.88, 3.23, 4.21], "Zn100": [0.57, 10.82, 0.89], "Zn101": [7.39, 7.23, 10.49], "Zn102": [1.99, 9.17, 9.72], "Zn103": [4.83, 8.13, 0.33], "Zn104": [0.9, 2.86, 10.41], "B105": [3.4, 3.05, 8.45]}}, "gap_in_hse06_ev": 2.44, "gap_in_r2scan_ev": 1.25, "levels": [{"charges": "+1/0", "above_valence_edge_in_hse06_ev": null, "below_conduction_edge_in_hse06_ev": null, "notes_on_hse06": ["Here there is no value, as a carrier is spread over the cell at charge 0."]}], "states_in_hse06": [{"charge": "+1", "unpaired_electrons": 0, "lowest_of_the_charges_tried_at_fermi_levels": "throughout the gap", "formation_energy_in_r2scan_ev": -2.94, "correction_included_in_hse06_ev": -0.01, "bonds_of_the_added_B": "O at 1.37, O at 1.38, O at 1.41 Å", "other_minima": [{"uncorrected_energy_over_this_in_hse06_ev": 0.25, "unpaired_electrons": 0}], "unpaired_electrons_tried_in_either_method": [0], "starts": {"HSE06": 2, "r²SCAN": 6}, "largest_force_ev_per_angstrom": 0.02, "relaxed_positions_of_atoms_that_moved_over_0.15_angstrom": {"O3": [5.5, 1.34, 10.31], "O8": [2.88, 1.0, 8.87], "O14": [0.28, 4.68, 10.38], "O17": [3.82, 10.9, 5.18], "O28": [4.14, 4.77, 3.14], "O32": [8.49, 6.43, 5.96], "O36": [2.06, 3.93, 8.18], "O39": [1.96, 2.05, 4.11], "O41": [8.26, 3.11, 0.37], "O46": [4.51, 2.19, 3.77], "O49": [5.29, 4.38, 5.62], "O52": [7.4, 2.62, 8.56], "O53": [6.8, 5.2, 7.58], "O54": [4.5, 3.81, 8.28], "O56": [3.26, 2.66, 6.59], "O58": [1.47, 10.51, 3.93], "O59": [0.67, 6.07, 7.47], "Sn65": [6.2, 3.19, 7.04], "Sn69": [3.53, 3.63, 4.72], "Sn70": [8.8, 5.99, 7.86], "Sn77": [6.09, 2.2, 2.53], "Sn78": [6.49, 6.11, 5.79], "Sn80": [3.64, 0.54, 6.98], "Zn85": [6.54, 10.8, 10.2], "Zn88": [4.66, 5.7, 9.04], "Zn91": [6.51, 2.96, 10.27], "Zn97": [9.24, 1.78, 10.76], "B105": [3.28, 3.46, 7.75]}}, {"charge": "0", "unpaired_electrons": 1, "carriers": "some spread over the cell", "bonds_of_the_added_B": "O at 1.37, O at 1.38, O at 1.41 Å", "atoms_with_most_spin": [{"atom": "Sn77", "spin": 0.04, "from_the_added_atom_angstrom": 6.1, "bonds": "O at 1.98, O at 1.98, O at 2.02, O at 2.12, O at 2.12 Å"}], "other_minima": [{"uncorrected_energy_over_this_in_hse06_ev": 0.21, "unpaired_electrons": 1}], "unpaired_electrons_tried_in_either_method": [1], "starts": {"HSE06": 3, "r²SCAN": 11}, "largest_force_ev_per_angstrom": 0.033, "relaxed_positions_of_atoms_that_moved_over_0.15_angstrom": {"O3": [5.5, 1.34, 10.29], "O8": [2.88, 1.0, 8.86], "O14": [0.28, 4.67, 10.38], "O17": [3.84, 10.91, 5.18], "O28": [4.14, 4.8, 3.14], "O32": [8.5, 6.43, 5.95], "O36": [2.06, 3.92, 8.18], "O39": [1.95, 2.04, 4.12], "O41": [8.25, 3.1, 0.38], "O46": [4.5, 2.21, 3.72], "O49": [5.29, 4.38, 5.62], "O52": [7.4, 2.62, 8.56], "O53": [6.82, 5.2, 7.58], "O54": [4.5, 3.81, 8.27], "O56": [3.26, 2.65, 6.59], "O58": [1.48, 10.49, 3.93], "Sn65": [6.21, 3.19, 7.04], "Sn69": [3.53, 3.64, 4.71], "Sn70": [8.82, 5.99, 7.86], "Sn78": [6.5, 6.11, 5.79], "Sn80": [3.64, 0.54, 6.98], "Zn91": [6.5, 2.98, 10.26], "Zn97": [9.23, 1.78, 10.77], "B105": [3.28, 3.45, 7.75]}}]}